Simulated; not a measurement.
{"formula": "Fe15O16", "space_group": "P1", "property": "effective masses", "method": {"name": "r²SCAN+U without spin–orbit coupling or phonons, as the bare bands' conductivity masses, averaged over each edge's carriers at 300 K", "program": "The DFT code and BoltzTraP2 26.3.1"}, "notes": ["A carrier's mass is the harmonic mean over directions.", "The distance to the next band is the least at one k-point, among the states within 0.1 eV of the edge.", "A density-of-states mass is that of one band with both spins which would hold as many carriers.", "The moments are held in their order, which a real crystal may have lost at 300 K. Another order, even of nearly the same energy, can halve or double a heavy mass.", "Values are capped at 50 mₑ. A heavier mass is only rough, and the interpolation's noise can make it far too light.", "These masses can depend strongly on the U, and with the same U two codes differed by a quarter in one of our tests. Real carriers in such a crystal may hop as small polarons, which are left out.", "Coordinates of k are in the reciprocal axes of the conventional cell.", "The remaining notes are on the crystal's structure and ground state.", "In our tests on oxides, the gap in r²SCAN with a U missed measured ones by 0.5 eV on average, and was about as often too wide as too narrow.", "r²SCAN+U can choose the wrong magnetic order, or give one to a crystal that really has none."], "caution": "Some of these results are doubtful; see the notes after them.", "structure": {"cell": {"a": 6.204, "b": 6.201, "c": 8.584, "alpha": 89.84, "beta": 90.15, "gamma": 90.98}, "sites": [["Fe", "1a", 0, 0, 0], ["Fe", "1a", -0.0027, 0.4989, 0.0013], ["Fe", "1a", 0.0027, 0.4975, 0.4934], ["Fe", "1a", 0.0101, 0.995, 0.5019], ["Fe", "1a", 0.1758, 0.2637, 0.7639], ["Fe", "1a", 0.2615, 0.7566, 0.7471], ["Fe", "1a", 0.2622, 0.7615, 0.2438], ["Fe", "1a", 0.2614, 0.2477, 0.2522], ["Fe", "1a", 0.4936, 0.5834, 0.4867], ["Fe", "1a", 0.5067, 0.4952, 0.9919], ["Fe", "1a", 0.5118, 0.009, -0.0087], ["Fe", "1a", 0.533, 0.2203, 0.6229], ["Fe", "1a", 0.7463, 0.2439, 0.2535], ["Fe", "1a", 0.7552, 0.7571, 0.2426], ["Fe", "1a", 0.7636, 0.748, 0.7479], ["O", "1a", 0.0168, 0.0125, 0.2398], ["O", "1a", 0.0088, 0.5308, 0.7331], ["O", "1a", 0.0164, 0.99, 0.7603], ["O", "1a", 0.0205, 0.5073, 0.261], ["O", "1a", 0.2203, 0.7444, 0.4957], ["O", "1a", 0.2557, 0.7163, -0.0049], ["O", "1a", 0.2456, 0.2618, 0.518], ["O", "1a", 0.2565, 0.2484, 0.9862], ["O", "1a", 0.4964, 0.9917, 0.2256], ["O", "1a", 0.5083, 0.498, 0.7269], ["O", "1a", 0.4947, 0.4898, 0.2634], ["O", "1a", 0.5207, 0.9688, 0.7533], ["O", "1a", 0.7556, 0.7491, 0.0048], ["O", "1a", 0.7551, 0.2767, 0.0191], ["O", "1a", 0.7781, 0.7253, 0.4843], ["O", "1a", 0.7879, 0.2406, 0.4915]], "relaxed_in": "r²SCAN+U (U = 2.5 eV on Fe)", "starting_structure": "a calculated one from the Materials Project"}, "values": {"electron_mass_mₑ": 7.8, "electron_masses_by_direction_mₑ": {"at 2° from b": 4.3, "at 2° from the normal to the bc plane": 6.7, "along c": "over 50"}, "electron_density_of_states_mass_mₑ": 4.6, "effective_density_of_conduction_states_at_300_K_per_cm3": 2.5e+20, "conduction_bottom_at": "zone-boundary point k = (0, 0, 0.5)", "distance_to_the_next_conduction_band_of_its_spin_eV": 0.02, "distance_to_the_conduction_bottom_of_the_other_spin_eV": 0.17, "hole_mass_mₑ": "over 50", "hole_masses_by_direction_mₑ": {"at 6° from [11−1]": 23, "at 8° from [111]": "over 50", "at 6° from [1−10]": "over 50"}, "hole_density_of_states_mass_mₑ": 13, "effective_density_of_valence_states_at_300_K_per_cm3": 1.2e+21, "valence_top_at": "zone-boundary point k = (0, 0.5, 0)", "distance_to_the_next_valence_band_of_its_spin_eV": 0.11, "distance_to_the_valence_top_of_the_other_spin_eV": 0.06}, "ground_state": {"method": "r²SCAN+U", "program": "dft", "energy_above_hull_meV_per_atom": 59, "magnetic_order": "ferrimagnetic"}, "notes_on_the_results": {"notes": ["Electrons, whose edge lies at the zone-boundary point k = (0, 0, 0.5): 4.26 mₑ at 2° from b, 6.71 at 2° from the normal to the bc plane and 560 along c, with a harmonic mean of 7.78. Their density-of-states mass, that of one band with both spins which would hold as many carriers as all their valleys do, is 4.62 mₑ. At the edge's own wavevector, the next band of its spin lies 0.14 eV higher. Among the states within 0.1 eV of the edge, that vertical distance falls to about 0.02 eV. The other spin's edge lies about 0.17 eV higher.", "Holes, whose edge lies at the zone-boundary point k = (0, 0.5, 0): 23.4 mₑ at 6° from [11−1], 95 at 8° from [111] and 190 at 6° from [1−10], with a harmonic mean of 51. Their density-of-states mass, that of one band with both spins which would hold as many carriers as all their valleys do, is 13.5 mₑ. At the edge's own wavevector, the next band of its spin lies 0.19 eV lower. Among the states within 0.1 eV of the edge, that vertical distance falls to about 0.11 eV. The other spin's edge lies about 0.06 eV lower.", "The remaining notes are on the crystal's structure and ground state.", "Started from a learned potential's guess instead, DFT relaxes the crystal into another form, with space group P-1 and 10.46 Å³ per atom, which is 25 meV per atom lower, and which the energy above the hull doesn't count.", "The lowest calculated mixture of competing phases rests on the fitted energy of Fe, with which that metal's compounds are usually off by 0.1 eV for each of its atoms, and seldom by over 0.3. Alloys and other metal-rich compounds of Fe are left out in r²SCAN+U, and one of them might lower the mixture."], "on_the_method": {"known_error": "We have no test on magnets or on bands as narrow as its electrons' and holes', whose masses depend strongly on the functional and the U, and whose real carriers often hop as small polarons."}}, "run_times": {"this_property": ["r²SCAN+U single point with band energies, 6 runs (31 atoms, 108 k-points, spin-polarised): from 2.4 min (bands at 76 k-points) to 4.5 min (bands at 303 k-points) on 16 vCPUs (AMD EPYC), summing to 20 min.", "BoltzTraP2, band interpolation and Boltzmann transport (31 atoms, 15 bands, 339 irreducible k-points): 6 s on 4 vCPUs (AMD EPYC).", "Together these used 5.4 vCPU-hours."]}}